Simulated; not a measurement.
{"formula": "Ag5BiO4", "space_group": "P2_1/c", "property": "spin–orbit splittings at the band edges", "method": {"name": "r²SCAN with spin–orbit coupling", "program": "dft", "known_error": "In our tests on 11 semiconductors with no atom heavier than tellurium, r²SCAN's split-off energies were typically 5% under the measured ones (in Carrier and Wei, arXiv:cond-mat/0403409), while its gaps are usually too narrow, and its spin splittings have had only one test against measurement (Sakano et al., arXiv:1205.3005)."}, "notes": ["The bands, and so the gap, were made self-consistent with spin–orbit coupling, with no atom moved.", "The crystal has an inversion, which with time reversal keeps every level twofold, so no band's spins are split.", "Coordinates of k are in the reciprocal axes of the conventional cell.", "The remaining notes are on the crystal's structure and ground state.", "r²SCAN puts Cu's and Ag's filled d levels too high, so such a compound's gap is typically 0.8 to 1.5 eV too narrow, and can close."], "values": {"r²SCAN_gap_without_the_coupling_eV": 1.81, "r²SCAN_gap_with_the_coupling_eV": 1.75, "valence_top_at": "zone-boundary point k = (0.5, 0.5, −0.5)", "conduction_bottom_at": "near k = (0.29, 0, −0.75)", "valence_spin_splitting_meV": 0, "valence_spin_splitting_coefficient_α_eV_Å": 0, "conduction_spin_splitting_meV": 0, "conduction_spin_splitting_coefficient_α_eV_Å": 0}, "structure": {"cell": {"a": 5.902, "b": 8.885, "c": 13.746, "beta": 113.9}, "sites": [["Ag", "2a", 0, 0, 0], ["Ag", "2d", 0.5, 0, 0.5], ["Ag", "4e", 0.1121, 0.1409, 0.6472], ["Ag", "4e", 0.1156, 0.2305, 0.3751], ["Ag", "4e", 0.209, 0.5085, 0.7451], ["Ag", "4e", 0.3743, 0.7278, 0.1224], ["Bi", "4e", 0.4161, 0.6202, 0.3769], ["O", "4e", 0.0535, 0.6339, 0.3795], ["O", "4e", 0.1952, 0.593, 0.1943], ["O", "4e", 0.4314, 0.1377, 0.9422], ["O", "4e", 0.4667, 0.6379, 0.8704]], "relaxed_in": "r²SCAN", "starting_structure": "a measured one from the Crystallography Open Database"}, "ground_state": {"method": "r²SCAN", "program": "dft", "energy_above_hull_meV_per_atom": 0, "magnetic_order": "none"}, "notes_on_the_results": {"notes": ["Without the coupling, neither edge is a threefold level that lies clear of the other bands, so no split-off energy is given."]}, "run_times": {"this_property": ["r²SCAN+SOC single point with band energies (40 atoms, 16 k-points, with a search for the band edges over many further k-points): 89 s on 16 vCPUs (AMD EPYC)."]}}